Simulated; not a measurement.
{"formula": "Cu2CdGeSe3S", "space_group": "Cm", "property": "phonon spectrum", "method": {"name": "harmonic phonons by finite displacements in r²SCAN", "program": "The DFT code for the forces and phonopy 4.13 for the dynamical matrices, with our own scripts for the force constants, their interpolation and the sums", "known_error": "In our tests of r²SCAN on insulators without moments, the highest optical frequency at Γ, without any longitudinal shift, was typically 1.3% from the measured one (91 crystals) and the entropy at 298 K 1.2% (62), with nine in ten within about 6 and 4%, but one soft polar mode was 30% too low. Those tests had phonopy's usual interpolation, and not this one, which hasn't been tested against measurement. It's least sure for the softest sound waves, which it can make too stiff or too soft, and so for the displacements, above all in layers, chains or molecules."}, "notes": ["The force constants are from frozen waves at 6 distinct wavevectors, on a superlattice that is at least 11 Å across.", "The LO–TO splitting is from Born charges and ε∞ found by perturbation theory with r²SCAN.", "The optical frequencies at Γ are without the shift of the longitudinal modes.", "The sums over the modes are given whether or not the crystal survives to each temperature, and leave out anharmonicity and thermal expansion.", "An instability between the calculated wavevectors could be missed, as could a weak one to a uniform strain.", "The Debye temperature is that of a Debye spectrum with the same mean frequency, and can lie far from the usual one, which rests on the sound waves.", "Wavevectors q are in the reciprocal axes of the conventional cell. After ≡ comes the shortest equivalent one.", "The remaining notes are on the crystal's structure and ground state.", "r²SCAN puts Cu's and Ag's filled d levels too high, so such a compound's gap is typically 0.6 to 1.1 eV too narrow, and can close."], "values": {"has_imaginary_modes": false, "highest_frequency_cm-1": 349, "optical_frequencies_at_gamma_cm-1": [50, 50, 68, 73, 94, 96, 134, 143, 154, 176, 176, 181, 183, 187, 191, 212, 254, 262, 269, 283, 337], "highest_longitudinal_frequency_at_gamma_cm-1": 349, "frequencies_at_zone_boundary_cm-1": {"q = (1, 0, 0) ≡ (0, 1, 0)": [43, 44, 48, 52, 53, 61, 81, 83, 129, 131, 137, 150, 172, 173, 179, 184, 191, 192, 215, 253, 258, 278, 287, 340], "q = (1/2, 1/2, 1/2)": [44, 49, 61, 64, 67, 79, 83, 88, 117, 122, 133, 147, 167, 172, 178, 186, 188, 196, 209, 254, 260, 276, 291, 344], "q = (1, 0, 1/2)": [44, 45, 49, 50, 54, 62, 76, 83, 129, 134, 136, 149, 172, 174, 180, 184, 186, 190, 214, 259, 266, 270, 291, 342], "q = (1/2, 1/2, 0)": [46, 49, 61, 63, 65, 79, 87, 89, 112, 119, 135, 148, 166, 171, 182, 185, 188, 196, 211, 252, 261, 280, 289, 340], "q = (0, 0, 1/2)": [46, 47, 52, 53, 61, 61, 80, 85, 109, 116, 149, 153, 172, 177, 179, 183, 189, 192, 212, 256, 259, 280, 290, 345]}, "dispersion_cm-1": {"(ζ, 0, 0)": {"ζ = 0": [0, 0, 0, 50, 50, 68, 73, 94, 96, 136, 143, 155, 176, 179, 181, 184, 187, 191, 212, 254, 263, 283, 284, 338], "ζ = 1/4*": [25, 26, 50, 53, 56, 66, 75, 91, 94, 135, 142, 153, 176, 177, 178, 185, 188, 192, 212, 256, 262, 283, 284, 339], "ζ = 1/2*": [39, 42, 51, 59, 61, 74, 85, 86, 104, 134, 137, 148, 173, 175, 180, 185, 188, 191, 213, 257, 259, 282, 286, 340], "ζ = 3/4*": [43, 47, 49, 55, 60, 67, 81, 81, 127, 131, 133, 149, 172, 173, 180, 185, 188, 192, 214, 255, 258, 279, 287, 340], "ζ = 1": [43, 44, 48, 52, 53, 61, 81, 83, 129, 131, 137, 150, 172, 173, 179, 184, 191, 192, 215, 253, 258, 278, 287, 340]}, "(0, ζ, 0)": {"ζ = 0": [0, 0, 0, 50, 51, 68, 73, 94, 96, 134, 145, 154, 176, 177, 183, 187, 189, 191, 212, 262, 263, 269, 286, 337], "ζ = 1/4*": [19, 26, 44, 50, 55, 68, 76, 92, 95, 134, 142, 153, 174, 178, 181, 184, 188, 197, 211, 260, 262, 271, 286, 338], "ζ = 1/2*": [34, 46, 51, 54, 66, 77, 81, 87, 92, 134, 138, 152, 171, 174, 181, 184, 189, 198, 211, 258, 260, 274, 287, 339], "ζ = 3/4*": [43, 48, 51, 53, 60, 66, 76, 88, 114, 133, 138, 152, 171, 173, 179, 184, 191, 195, 214, 255, 258, 276, 287, 340], "ζ = 1": [43, 44, 48, 52, 53, 61, 81, 83, 129, 131, 137, 150, 172, 173, 179, 184, 191, 192, 215, 253, 258, 278, 287, 340]}, "(0, 0, ζ)": {"ζ = 0": [0, 0, 0, 50, 50, 68, 74, 94, 96, 136, 143, 154, 176, 177, 181, 183, 187, 194, 212, 254, 264, 274, 283, 342], "ζ = 1/8*": [18, 18, 30, 50, 50, 67, 73, 92, 95, 136, 144, 155, 176, 176, 181, 184, 187, 193, 212, 254, 263, 275, 284, 342], "ζ = 1/4*": [33, 33, 50, 51, 55, 64, 74, 88, 92, 134, 147, 155, 174, 176, 180, 184, 188, 192, 212, 255, 261, 278, 286, 343], "ζ = 3/8*": [43, 43, 51, 52, 61, 62, 83, 85, 94, 127, 149, 154, 173, 177, 179, 183, 189, 191, 212, 255, 259, 280, 289, 344], "ζ = 1/2": [46, 47, 52, 53, 61, 61, 80, 85, 109, 116, 149, 153, 172, 177, 179, 183, 189, 192, 212, 256, 259, 280, 290, 345]}}, "density_of_states": {"bin_width_cm-1": 20, "percent_of_modes": [0, 2, 15, 10, 8, 2, 8, 5, 11, 14, 4, 0, 6, 6, 5, 0, 1, 3]}, "mean_frequency_cm-1": 156, "mean_frequency_by_element_cm-1": {"Cu": 115, "Cd": 96, "Ge": 193, "Se": 156, "S": 264}, "debye_temperature_of_the_mean_frequency_K": 300, "widest_gap_cm-1": 46, "branch_groups": [{"branches": 12, "range_cm-1": [0, 157], "kinetic_energy_percent": {"Cu": 39, "Se": 27, "Cd": 20, "Ge": 11}}, {"branches": 6, "range_cm-1": [166, 198], "kinetic_energy_percent": {"Se": 71, "Cu": 18}}, {"branches": 1, "range_cm-1": [209, 215], "kinetic_energy_percent": {"Se": 64, "Ge": 20, "S": 10}}, {"branches": 4, "range_cm-1": [252, 291], "kinetic_energy_percent": {"S": 43, "Ge": 30, "Se": 21}}, {"branches": 1, "range_cm-1": [337, 349], "kinetic_energy_percent": {"S": 73, "Ge": 25}}], "zero_point_energy_meV_per_atom": 29.1, "vibrational_free_energy_meV_per_atom": {"50 K": 28, "100 K": 23, "200 K": 0, "298 K": -33, "600 K": -178, "1000 K": -430}, "vibrational_entropy_J_per_K_mol_atoms": {"50 K": 5.6, "100 K": 14.4, "200 K": 28.0, "298 K": 37.1, "600 K": 54.0, "1000 K": 66.6}, "isochoric_heat_capacity_J_per_K_mol_atoms": {"50 K": 8.9, "100 K": 16.5, "200 K": 22.0, "298 K": 23.5, "600 K": 24.6, "1000 K": 24.8}, "isochoric_specific_heat_at_298_K_J_per_g_K": 0.324, "mean_on_site_force_constant_N_per_m": {"Cu": 61, "Cd": 84, "Ge": 195, "Se": 132, "S": 144}, "rms_displacement_along_one_axis_at_298_K_Å": {"Cu": 0.136, "Cd": 0.128, "Ge": 0.093, "Se": 0.103, "S": 0.102}, "rms_displacement_along_one_axis_at_0_K_Å": {"Cu": 0.055, "Cd": 0.046, "Ge": 0.041, "Se": 0.043, "S": 0.051}, "rms_displacement_by_axis_at_298_K_Å": {"Cu": {"a": 0.136, "b": 0.131, "c": 0.136}, "Cd": {"a": 0.124, "b": 0.124, "c": 0.133}, "Ge": {"a": 0.095, "b": 0.094, "c": 0.092}, "Se": {"a": 0.106, "b": 0.101, "c": 0.106}, "S": {"a": 0.098, "b": 0.106, "c": 0.094}}}, "structure": {"cell": {"a": 8.054, "b": 8.074, "c": 6.76, "beta": 126.05}, "sites": [["Cu", "4b", 0, 0.2356, 0], ["Cd", "2a", 0.4869, 0, 0.4781], ["Ge", "2a", 0.9993, 0, 0.4831], ["Se", "2a", 0.6307, 0, 0.2102], ["Se", "4b", 0.1311, 0.2315, 0.757], ["S", "2a", 0.0929, 0, 0.2239]], "relaxed_in": "r²SCAN", "starting_structure": "a calculated one from the Open Quantum Materials Database"}, "ground_state": {"method": "r²SCAN", "program": "dft", "energy_above_hull_meV_per_atom": 9, "magnetic_order": "none"}, "notes_on_the_results": {"notes": ["For the interpolation, each force constant, apart from the dipoles' part, which is summed by Ewald's method, is shared among its pair's periodic images, with weights that fall as the seventh power of their distance, and the shares are then adjusted to meet Born and Huang's conditions of rotational invariance and zero stress. That leaves the modes at the superlattice's own wavevectors as they were calculated.", "The zone's boundary is listed only where a wave doubles the cell. The softest mode there has 38% of its kinetic energy on Cu, 36% on Se and 18% on Cd. Cu moves furthest.", "The dispersion's lines are in the reciprocal axes of the conventional cell, and run from Γ up to the wave that doubles the primitive cell. A point with * is interpolated, which is least sure for the lowest branches, and can make a real mode imaginary, or an imaginary one real. At ζ = 0 the longitudinal modes have their shift for that direction."]}, "run_times": {"this_property": ["r²SCAN single point (8 atoms, 288 k-points): 59 s on 4 vCPUs (AMD EPYC).", "r²SCAN single point, 120 runs: from 17 s (8 atoms, 288 k-points) to 90 s (16 atoms, 144 k-points) on 16 vCPUs, summing to 82 min.", "r²SCAN DFPT permittivity and Born charges with their ground state (8 atoms, 245 k-points, 1,215-point k-mesh for the density and further k-points of its own for the field's response): 3.1 min on 16 vCPUs (AMD EPYC).", "phonopy, phonon spectrum and thermal properties from given force constants (8 atoms): 3 s on 4 vCPUs (AMD EPYC).", "phonopy, phonon spectrum and thermal properties from given force constants (8 atoms): 8 s on 1 vCPU (Intel Xeon).", "phonopy, phonon density of states from given force constants (8 atoms): 3 s on 1 vCPU (Intel Xeon).", "phonopy, phonon dispersion from given force constants (8 atoms): 1 s on 1 vCPU (Intel Xeon).", "Together these used 23 vCPU-hours."]}}